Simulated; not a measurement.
{"formula": "Ba3TiO5", "space_group": "I4/mcm", "property": "vacancy", "of": {"defect": "Ti vacancy", "charge": 0}, "method": {"name": "r²SCAN supercell, relaxed in a fixed cell", "program": "dft", "known_error": "In 25 pure metals the vacancy's energy was 0.3 eV from the measured one on average and up to 1.1 eV off, and five vacancies other than O's in compounds with a gap were 0.2 to 1.1 eV too low; no alloy or metallic compound was checked, and of magnetic compounds only two oxides, whose O vacancies were 0.3 and 0.9 eV too high."}, "notes": ["Only the neutral defect was calculated, though in a crystal with a gap a charged one may cost less.", "The remaining notes are on the crystal's structure and ground state.", "In a wide-gap oxide of Ti, V, Nb, Ta, Mo or W, the gap in r²SCAN is typically 0 to 15% below the measured edge of absorption, by our tests."], "structure": {"cell": {"a": 7.31, "c": 11.895}, "sites": [["Ba", "4a", 0, 0, 0.25], ["Ba", "8h", 0.1799, 0.6799, 0], ["Ti", "4b", 0, 0.5, 0.25], ["O", "4c", 0, 0, 0], ["O", "16l", 0.1391, 0.6391, 0.3427]], "relaxed_in": "r²SCAN", "starting_structure": "a calculated one from the Materials Project"}, "values": {"formation_energy_with_its_atom_put_in_its_element_eV": null, "element_as": null, "change_of_net_moment_muB": null}, "ground_state": {"method": "r²SCAN", "program": "dft", "energy_above_hull_meV_per_atom": 0, "magnetic_order": "none"}, "notes_on_the_results": {"notes": ["Its energy isn't settled. The electrons or holes that it frees crowd the bands of so small a supercell, which can make its energy far too high. In a supercell of 72 atoms that repeats every 10.3 Å, the calculation gave 13.13 eV for the vacancy, against ω-Ti (space group P6/mmm, lower in r²SCAN than its usual form). That is after 2.59 eV was taken off, by an estimate, for electrons or holes that crowd the bands. A lone vacancy's energy in this crystal may be very different, so nothing here counts as a value. A learned potential (PET-OMat) finds the crystal itself ready to distort, which may be its own error, so DFT started from the undistorted crystal. There was no general search for other minima, and one may be lower. Five further starting structures for DFT had a new bond or two between the vacancy's anions, or one anion moved into the empty site. Those gave no clearly lower form."]}, "run_times": {"this_property": ["The learned potential PET-OMat, relaxations of a supercell with a vacancy (71 atoms, 1 defect position): 72 s on 16 vCPUs (AMD EPYC).", "r²SCAN relaxation in a fixed cell, 10 runs (4 k-points): from 15 s (71 atoms, 7 steps) to 74 s (71 atoms, spin-polarised, 9 steps) on 16 vCPUs, summing to 7.2 min.", "r²SCAN single point, 17 runs (71 atoms): from 17 s (4 k-points, spin-polarised) to 66 s (3×3×3 k-mesh) on 16 vCPUs (AMD EPYC), summing to 7.8 min.", "r²SCAN single point, 2 runs (18 atoms): 7 s (16 k-points) and 13 s (108 k-points) on 4 vCPUs (AMD EPYC).", "Together these used 4.4 vCPU-hours.", "Its runs, timed or not, include those on the perfect crystal, but not any shared ones behind its element's energy."]}}